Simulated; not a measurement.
{"material": "amorphous SiO₂/largely crystalline HfO₂ with an oxide layer of Ac", "family": "dipole layers between amorphous silica and largely crystalline hafnia", "design": {"dopant": "Ac", "codopant": null, "share": 50}, "added_cations_1e14_per_cm2": {"Ac": 7.26}, "method": "Learned potentials made this structure. NEP89 quenched the two films, and PET-MAD relaxed them, and then, with every mass set to 25 u, melted the middle of the stack at 5000 K, held it at 3200 K for 4.5 ps, cooled it to 1400 K in 9 ps and then to 100 K, and relaxed it. r²SCAN at 500 eV (PAW, Γ point, dipole correction) then relaxed it for up to 12 steps, towards 0.12 eV/Å. Atoms tagged 0 stayed where the potentials put them, and those tagged 2 moved as one body. The undoped stacks' and crystalline oxides' values were calculated beforehand in the DFT code, with the same PAW files. A threshold shift is the vacuum step of a blank, which is the same stack with a layer of HfO₂, less this stack's.", "check_against_measurements": "This method missed its check: for six elements, differences between mean shifts were 0.32 V off, where 0.25 was allowed and predicting no change gives 0.44. That supports a large change's direction, and not its size. The other quantities are unchecked. No measured shift was compared for Ac.", "limits": "There is no silicon channel, gate metal or fixed charge, and the layer was put at the interface by hand. The potentials have no explicit long-range electrostatics. PET-MAD's energies favour large dipoles more than r²SCAN's do, so it probably exaggerates differences between layers. The slab's free faces can set its gap. The melt's height is fixed by an assumed volume for each oxide, which the added thickness mostly repeats.", "note": "This is one small glass. Its step scatters from glass to glass by 0.6 to 1.2 V, depending on the layer, so only the mean of many is a prediction. A state's shares are as the DFT code divides it among the atoms, and another division would give other shares.", "zero_of_the_shifts": "The blank only adds HfO₂ to HfO₂, which should shift nothing, yet its vacuum step lies 0.26 ± 0.05 V from that of the stack with no layer, for an unknown cause. So the zero of these shifts is unsure by about that much, and those from the blank were mostly more negative than the measured ones.", "threshold_shift_of_all_cells_V": {"mean": -0.705, "standard_error": 0.076, "cells": 128, "mean_from_the_stack_with_no_layer": -0.44}, "r2SCAN": {"vacuum_step_hafnia_less_silica_eV": -0.847, "slab_gap_eV": 4.051, "highest_filled_state_shares": {"Si": 0.04, "O": 0.95, "Hf": 0.0, "Ac": 0.01}, "lowest_empty_state_shares": {"Si": 0.01, "O": 0.57, "Hf": 0.17, "Ac": 0.25}, "threshold_shift_V": -1.245, "largest_force_left_eV_per_angstrom": 1.491, "dopants": {"Ac": {"effective_coordination_number": 5.5, "oxygen_bond_angstrom": 2.528, "share_of_its_oxygens_on_Si": 0.48, "share_of_its_oxygens_on_Hf": 0.52}}, "Si_O_Si_bridges": 41, "oxygens_on_one_Si": 14, "O_O_bonds": 0}, "structure_from_the_learned_potentials": {"cell_angstrom": [10.5, 10.5, 30.0], "elements": "Si O Si Si Si O O O O Si O O Si O O O O O Si O O Si O O Si Si O Si O Si O O O O Si O O Si O Si O O O Si Si O Si Si Si O Si O O O Si O O O O O O O O Si O O O O O Si O O O Hf Hf Hf Hf Hf Hf O Hf O Hf O O O O O Hf Hf O O O O Hf O O O Hf O O O O O Hf O O O O Hf Hf Hf Hf O O O O O O O O Hf O Hf O O O Hf O O O O Hf O O O O Hf O Hf O O Hf O Ac O Ac Ac O O Ac O O Ac Ac O O Ac Ac O O O O O", "tags": "11110110001110111110001100100110001001000111100100111100011001000011011112122121111121212221122221111212121121221211221111211221112211222222122211111111111111111111", "positions_angstrom": [[0.785, 9.064, 12.878], [7.805, 0.444, 12.145], [8.87, 10.2, 11.109], [2.331, 7.282, 9.582], [8.864, 7.868, 6.475], [10.426, 2.326, 12.182], [1.77, 6.095, 10.562], [5.533, 2.681, 6.813], [7.373, 4.471, 6.173], [2.384, 2.802, 9.028], [4.468, 8.301, 12.519], [9.134, 3.499, 10.199], [1.564, 3.973, 14.334], [10.433, 10.126, 8.703], [4.362, 10.184, 10.779], [8.867, 0.912, 10.014], [8.636, 8.768, 10.388], [3.405, 1.854, 9.885], [7.827, 7.568, 9.55], [9.747, 3.645, 5.524], [7.304, 3.575, 8.617], [9.928, 2.061, 5.904], [5.722, 7.765, 14.906], [0.712, 7.465, 12.514], [4.35, 5.27, 8.932], [6.373, 3.944, 7.323], [2.52, 8.524, 10.555], [0.784, 9.171, 7.691], [3.167, 4.187, 8.813], [1.076, 5.972, 12.024], [10.34, 4.962, 11.768], [6.188, 0.344, 5.794], [8.029, 0.079, 7.639], [1.421, 7.861, 8.377], [10.461, 3.431, 11.088], [2.064, 2.247, 7.565], [4.922, 0.519, 8.146], [6.689, 1.666, 11.958], [10.311, 8.581, 6.554], [8.949, 4.845, 6.305], [3.718, 6.763, 9.012], [2.918, 6.555, 19.904], [8.33, 6.981, 13.892], [8.547, 4.498, 9.129], [4.695, 0.858, 9.737], [1.906, 10.106, 7.008], [2.13, 1.106, 6.431], [6.006, 2.008, 14.746], [5.07, 1.144, 6.646], [5.334, 5.141, 7.664], [3.457, 9.202, 11.66], [5.622, 1.365, 13.201], [5.951, 1.562, 10.491], [8.424, 5.98, 9.833], [7.746, 10.481, 6.033], [3.649, 1.097, 5.848], [9.071, 6.394, 5.8], [5.014, 4.866, 10.372], [5.093, 3.352, 14.717], [9.815, 1.931, 7.533], [0.899, 1.515, 5.433], [2.275, 9.732, 12.675], [9.45, 4.824, 7.862], [9.256, 0.728, 8.472], [8.181, 7.773, 7.96], [7.981, 8.925, 5.594], [1.984, 5.078, 13.084], [6.996, 3.234, 12.163], [8.751, 1.072, 5.316], [4.663, 7.308, 13.786], [6.492, 7.412, 10.359], [1.183, 3.15, 10.044], [0.129, 6.575, 19.046], [6.953, 9.12, 24.255], [9.077, 7.719, 15.489], [8.703, 6.536, 23.156], [5.2, 1.285, 23.153], [2.04, 8.183, 15.689], [5.201, 6.534, 23.157], [3.554, 1.038, 18.846], [4.854, 7.432, 19.632], [3.473, 9.594, 15.818], [5.317, 1.958, 18.929], [5.413, 6.055, 20.983], [1.7, 10.415, 24.624], [5.705, 3.603, 19.983], [10.456, 5.128, 22.676], [8.502, 6.873, 17.237], [10.452, 9.123, 24.255], [1.701, 6.535, 23.16], [10.448, 10.377, 22.671], [8.335, 6.342, 20.791], [1.137, 3.752, 19.358], [3.45, 10.372, 22.669], [10.452, 3.871, 24.257], [6.953, 2.398, 22.865], [1.699, 2.721, 24.681], [1.634, 9.178, 20.549], [8.727, 7.523, 19.226], [0.318, 6.872, 15.639], [2.366, 6.858, 17.226], [8.703, 7.972, 24.682], [1.502, 1.296, 21.052], [5.201, 10.413, 24.626], [6.838, 10.003, 20.536], [10.453, 7.653, 22.865], [5.279, 6.664, 17.893], [5.431, 1.035, 15.921], [8.7, 10.414, 24.63], [3.41, 10.286, 20.453], [8.703, 1.285, 23.155], [3.452, 9.121, 24.254], [10.292, 10.163, 20.611], [1.701, 7.975, 24.684], [5.162, 1.116, 20.92], [0.479, 9.201, 14.462], [6.954, 10.371, 22.67], [3.451, 7.647, 22.868], [5.072, 9.07, 20.933], [8.87, 1.16, 21.1], [10.069, 9.021, 18.881], [10.194, 10.458, 17.334], [10.451, 2.405, 22.862], [10.343, 2.646, 20.36], [6.68, 0.52, 18.752], [6.953, 7.648, 22.866], [8.699, 5.163, 24.627], [1.659, 7.898, 18.88], [10.262, 1.118, 19.013], [8.621, 9.032, 20.845], [5.202, 2.721, 24.679], [3.448, 5.12, 22.674], [7.164, 4.721, 20.736], [3.248, 7.057, 14.541], [6.949, 5.122, 22.671], [3.451, 2.398, 22.866], [5.2, 5.162, 24.629], [3.45, 3.87, 24.257], [8.703, 2.722, 24.683], [1.699, 1.287, 23.152], [2.276, 4.364, 15.762], [5.202, 7.972, 24.68], [6.952, 3.869, 24.255], [1.701, 5.164, 24.636], [5.693, 9.224, 16.78], [7.573, 2.204, 14.897], [0.345, 5.048, 17.209], [4.203, 3.682, 12.29], [6.796, 8.378, 19.162], [8.719, 3.719, 20.034], [4.503, 5.242, 16.218], [3.619, 8.913, 18.869], [2.348, 2.628, 13.877], [2.975, 1.487, 16.175], [9.671, 1.586, 14.192], [8.728, 9.652, 16.201], [10.166, 9.945, 12.077], [3.294, 4.285, 20.284], [7.318, 5.78, 12.161], [1.311, 9.33, 17.255], [5.106, 5.82, 13.248], [0.502, 1.366, 16.228], [4.327, 3.292, 17.703], [0.007, 3.877, 14.699]]}, "structure_after_r2SCAN": {"cell_angstrom": [10.5, 10.5, 30.0], "elements": "Si O Si Si Si O O O O Si O O Si O O O O O Si O O Si O O Si Si O Si O Si O O O O Si O O Si O Si O O O Si Si O Si Si Si O Si O O O Si O O O O O O O O Si O O O O O Si O O O Hf Hf Hf Hf Hf Hf O Hf O Hf O O O O O Hf Hf O O O O Hf O O O Hf O O O O O Hf O O O O Hf Hf Hf Hf O O O O O O O O Hf O Hf O O O Hf O O O O Hf O O O O Hf O Hf O O Hf O Ac O Ac Ac O O Ac O O Ac Ac O O Ac Ac O O O O O", "tags": "11110110001110111110001100100110001001000111100100111100011001000011011112122121111121212221122221111212121121221211221111211221112211222222122211111111111111111111", "positions_angstrom": [[0.64, 9.094, 12.846], [7.642, 0.475, 12.093], [8.736, 10.2, 11.108], [2.349, 7.308, 9.589], [8.864, 7.868, 6.475], [10.393, 2.338, 12.141], [1.774, 6.14, 10.581], [5.533, 2.681, 6.813], [7.373, 4.471, 6.173], [2.384, 2.802, 9.028], [4.365, 8.426, 12.668], [9.238, 3.418, 10.022], [1.346, 4.034, 14.327], [10.433, 10.126, 8.703], [4.372, 10.267, 10.869], [8.81, 0.888, 9.996], [8.531, 8.751, 10.401], [3.382, 1.833, 9.867], [7.759, 7.57, 9.514], [9.747, 3.645, 5.524], [7.304, 3.575, 8.617], [9.928, 2.061, 5.904], [5.119, 7.437, 15.16], [0.525, 7.521, 12.392], [4.35, 5.27, 8.932], [6.373, 3.944, 7.323], [2.591, 8.564, 10.524], [0.784, 9.171, 7.691], [3.167, 4.187, 8.813], [0.939, 6.021, 11.971], [10.239, 5.003, 11.632], [6.188, 0.344, 5.794], [8.029, 0.079, 7.639], [1.421, 7.861, 8.377], [10.435, 3.447, 11.057], [2.064, 2.247, 7.565], [4.922, 0.519, 8.146], [6.687, 1.832, 11.795], [10.311, 8.581, 6.554], [8.949, 4.845, 6.305], [3.718, 6.763, 9.012], [1.956, 6.614, 19.932], [7.92, 7.344, 13.805], [8.537, 4.501, 9.131], [4.695, 0.871, 9.734], [1.906, 10.106, 7.008], [2.13, 1.106, 6.431], [5.714, 2.156, 14.574], [5.07, 1.144, 6.646], [5.334, 5.141, 7.664], [3.4, 9.282, 11.702], [5.486, 1.688, 12.94], [5.964, 1.664, 10.336], [8.307, 5.964, 9.84], [7.746, 10.481, 6.033], [3.649, 1.097, 5.848], [9.071, 6.394, 5.8], [5.015, 4.881, 10.374], [4.782, 3.487, 14.594], [9.815, 1.931, 7.533], [0.899, 1.515, 5.433], [2.12, 9.776, 12.618], [9.45, 4.824, 7.862], [9.256, 0.728, 8.472], [8.181, 7.773, 7.96], [7.981, 8.925, 5.594], [1.772, 5.095, 13.062], [7.268, 3.298, 12.026], [8.751, 1.072, 5.316], [4.207, 7.261, 13.826], [6.342, 7.471, 10.172], [1.272, 3.194, 10.126], [-0.784, 6.67, 18.744], [5.956, 9.17, 24.18], [8.788, 8.046, 15.333], [7.706, 6.586, 23.082], [4.204, 1.334, 23.079], [1.706, 8.19, 15.794], [4.204, 6.584, 23.083], [2.722, 1.224, 18.925], [3.941, 7.412, 19.551], [3.142, 9.521, 16.01], [4.547, 2.015, 19.076], [4.315, 6.219, 21.088], [0.703, 10.465, 24.55], [4.531, 3.564, 20.282], [9.459, 5.177, 22.602], [7.649, 7.587, 16.983], [9.456, 9.173, 24.181], [0.704, 6.584, 23.086], [9.452, 10.427, 22.597], [7.408, 6.462, 20.659], [0.064, 3.84, 19.314], [2.453, 10.422, 22.595], [9.455, 3.92, 24.183], [5.956, 2.447, 22.791], [0.703, 2.771, 24.607], [0.726, 9.267, 20.483], [7.913, 7.659, 19.074], [-0.164, 6.952, 15.73], [1.954, 6.877, 17.326], [7.706, 8.022, 24.608], [0.418, 1.403, 20.989], [4.204, 10.463, 24.552], [5.893, 9.942, 20.498], [9.456, 7.703, 22.791], [5.07, 5.723, 18.728], [5.058, 0.959, 15.438], [7.703, 10.463, 24.556], [2.558, 10.288, 20.392], [7.706, 1.335, 23.081], [2.455, 9.17, 24.18], [9.408, 10.326, 20.499], [0.705, 8.024, 24.61], [4.296, 0.974, 20.952], [0.269, 9.185, 14.42], [5.957, 10.42, 22.596], [2.454, 7.696, 22.794], [4.156, 8.956, 20.901], [7.896, 1.237, 21.028], [9.293, 9.183, 18.771], [9.685, 10.657, 17.24], [9.454, 2.455, 22.788], [9.147, 2.804, 20.234], [5.837, 0.525, 18.764], [5.956, 7.697, 22.792], [7.702, 5.213, 24.553], [0.8, 7.964, 18.851], [9.258, 1.275, 18.899], [7.736, 9.105, 20.655], [4.205, 2.771, 24.605], [2.451, 5.17, 22.6], [5.986, 5.041, 20.392], [2.685, 7.18, 14.352], [5.952, 5.171, 22.597], [2.454, 2.448, 22.792], [4.203, 5.212, 24.555], [2.454, 3.919, 24.183], [7.706, 2.771, 24.609], [0.702, 1.336, 23.077], [2.036, 4.428, 15.762], [4.205, 8.022, 24.606], [5.955, 3.919, 24.181], [0.705, 5.214, 24.562], [5.625, 9.405, 16.57], [7.233, 2.435, 14.941], [-0.09, 4.972, 17.038], [3.834, 3.665, 12.218], [5.83, 8.388, 18.989], [7.481, 3.785, 19.827], [4.312, 5.184, 16.34], [2.743, 8.944, 18.882], [2.07, 2.66, 13.877], [2.654, 1.453, 16.087], [9.32, 1.767, 14.111], [8.398, 10.053, 15.915], [10.024, 9.993, 12.074], [2.22, 4.264, 20.382], [6.89, 5.919, 12.062], [0.664, 9.35, 17.196], [4.646, 5.854, 13.13], [0.134, 1.557, 16.263], [4.114, 3.026, 17.427], [-0.232, 4.024, 14.631]]}, "run_times": ["melt and quench of 2 cells with the learned potential PET-MAD, 64 runs (164 atoms): 2,915 to 5,634 s each on 4 vCPUs (AMD EPYC, Intel Xeon).", "r²SCAN relaxation, 128 runs (164 atoms): 361 to 2,056 s each on 16 vCPUs (AMD EPYC, Intel Xeon).", "HSE06 single point, 4 runs (164 atoms): 862 to 1,192 s each on 16 vCPUs (AMD EPYC)."]}